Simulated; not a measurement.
{"formula": "RbPbI2F", "space_group": "P4/mmm", "property": "effective masses", "method": {"name": "r²SCAN+rVV10 without spin–orbit coupling or phonons, as the bare bands' conductivity masses, averaged over each edge's carriers at 300 K", "program": "The DFT code and BoltzTraP2 26.3.1", "known_error": "In our tests on two lead chalcogenides, of whose gaps spin–orbit coupling takes much, masses without it were about four times the measured ones or more."}, "notes": ["A carrier's mass is the harmonic mean over directions.", "The distance to the next band is the least at one k-point, among the states within 0.1 eV of the edge.", "The remaining notes are on the crystal's structure and ground state.", "Without spin–orbit coupling, the gap in r²SCAN+rVV10 of a compound of Pb, Bi or Po can be far wider than the real one, as it is in PbTe and Bi₂Te₃.", "With spin–orbit coupling a gap in r²SCAN+rVV10 is usually too narrow, so it needn't be nearer the real one than the gap without."], "caution": "Some of these results are doubtful; see the notes after them.", "values": {"electron_mass_mₑ": 0.23, "electron_masses_by_direction_mₑ": {"in the ab plane": 0.16, "along c": 3.0}, "electron_density_of_states_mass_mₑ": 0.92, "effective_density_of_conduction_states_at_300_K_per_cm3": 2.2e+19, "conduction_bottom_at": "A", "distance_to_the_next_conduction_band_eV": 0.0, "hole_mass_mₑ": 0.2, "hole_masses_by_direction_mₑ": {"in the ab plane": 0.15, "along c": 0.46}, "hole_density_of_states_mass_mₑ": 0.21, "effective_density_of_valence_states_at_300_K_per_cm3": 2.4e+18, "valence_top_at": "A", "distance_to_the_next_valence_band_eV": 1.52}, "structure": {"cell": {"a": 6.394, "c": 4.671}, "sites": [["Rb", "1a", 0, 0, 0], ["Pb", "1d", 0.5, 0.5, 0.5], ["I", "2e", 0, 0.5, 0.5], ["F", "1c", 0.5, 0.5, 0]], "relaxed_in": "r²SCAN+rVV10", "starting_structure": "a calculated one from the Alexandria database"}, "ground_state": {"method": "r²SCAN+rVV10", "program": "dft", "energy_above_hull_meV_per_atom": 101, "magnetic_order": "none"}, "notes_on_the_results": {"notes": ["Spin–orbit coupling, which is left out, takes much of HSE06's gap, so the real masses may be far from these, and even several times lighter.", "Two bands meet at the conduction bottom, to within 5 meV."]}, "run_times": {"this_property": ["r²SCAN+rVV10 single point with band energies, 3 runs (5 atoms, 48 k-points): from 6 s (bands at 1 k-point) to 12 s (bands at 133 k-points) on 4 vCPUs (Intel Xeon), summing to 26 s.", "r²SCAN+rVV10 single point with band energies, 4 runs (5 atoms, 48 k-points): from 7 s (bands at 246 k-points) to 8 s (bands at 320 k-points) on 16 vCPUs (Intel Xeon), summing to 30 s.", "BoltzTraP2, band interpolation and Boltzmann transport (5 atoms, 3 bands, 642 irreducible k-points): 16 s on 4 vCPUs (AMD EPYC).", "Together these used 11 vCPU-minutes."]}}